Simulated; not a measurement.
{"series": "The ions of LaCl₃₋ₙ(OEt)ₙ, in the gas", "what_changes": "the number of Cl ligands that OEt replaces, n", "about": "These values are gathered from the members' own records, and the series may have further members that aren't given here. A pair of members is compared in the methods that have both. The methods disagree on it if two put it in opposite orders, each by more than any stated margin, and it's otherwise too close to tell if one is within that margin. Signs are counted likewise. A percentage is null where the mean size is within the margin. Agreement between methods doesn't show that they're right.", "quantities": [{"quantity": "the vertical ionisation energy, in eV", "methods_and_checks": ["Single points in PySCF, in a triple-zeta basis with diffuse functions (quadruple zeta for CCSD(T)), on ωB97X-D3(BJ) structures, with a shared spin–orbit shift and, unless the value is vertical, zero-point energy. A member may never have been made. The check that follows covers only the members that are marked as within it. On 24 measured vertical ionisation energies of transition metals' compounds (d⁰ and d¹⁰ halides and oxides, metallocenes and two carbonyls), ωB97M-V is off by a mean of 0.22 eV (2.3%), which passes the limit of 5% that was set beforehand, as do its trends."], "members": [{"member": "LaCl3", "note": "It's within the check.", "ωB97M-V": 11.3, "PBE0-D3(BJ)": 10.7, "r²SCAN-D4": 10.38, "B2GP-PLYP-D3(BJ)": 11.04, "CCSD(T)": 11.32}, {"member": "LaCl2(OEt)", "ωB97M-V": 10.07, "PBE0-D3(BJ)": 9.67, "r²SCAN-D4": 9.34, "B2GP-PLYP-D3(BJ)": 10.19, "CCSD(T)": 10.25}, {"member": "La(OEt)3", "ωB97M-V": 9.03, "PBE0-D3(BJ)": 8.42, "r²SCAN-D4": 7.95, "B2GP-PLYP-D3(BJ)": 9.11}], "agreement": {"margin": 0.05, "all methods": {"on_each_member's_sign": {"agree": 3, "disagree": 0}, "on_each_pair's_order": {"agree": 3, "disagree": 0}}, "PBE0-D3(BJ) against ωB97M-V": {"on_each_member's_sign": {"agree": 3, "disagree": 0}, "on_each_pair's_order": {"agree": 3, "disagree": 0}, "mean_difference": -0.537, "mean_absolute_difference_as_percent_of_the_mean_size": 5.3, "mean_absolute_difference_in_changes_between_members_as_percent_of_their_mean_size": 9.3}, "r²SCAN-D4 against ωB97M-V": {"on_each_member's_sign": {"agree": 3, "disagree": 0}, "on_each_pair's_order": {"agree": 3, "disagree": 0}, "mean_difference": -0.91, "mean_absolute_difference_as_percent_of_the_mean_size": 9.0, "mean_absolute_difference_in_changes_between_members_as_percent_of_their_mean_size": 15.4}, "B2GP-PLYP-D3(BJ) against ωB97M-V": {"on_each_member's_sign": {"agree": 3, "disagree": 0}, "on_each_pair's_order": {"agree": 3, "disagree": 0}, "mean_difference": -0.02, "mean_absolute_difference_as_percent_of_the_mean_size": 1.5, "mean_absolute_difference_in_changes_between_members_as_percent_of_their_mean_size": 16.7}, "CCSD(T) against ωB97M-V": {"on_each_member's_sign": {"agree": 2, "disagree": 0}, "on_each_pair's_order": {"agree": 1, "disagree": 0}, "mean_difference": 0.1, "mean_absolute_difference_as_percent_of_the_mean_size": 0.9, "mean_absolute_difference_in_changes_between_members_as_percent_of_their_mean_size": 13.0}}}, {"quantity": "the adiabatic ionisation energy, in eV", "methods_and_checks": ["Single points in PySCF, in a triple-zeta basis with diffuse functions (quadruple zeta for CCSD(T)), on ωB97X-D3(BJ) structures, with a shared spin–orbit shift and, unless the value is vertical, zero-point energy. A member may never have been made. Each ion has the lowest form that any start reached. Other isomers weren't searched for, and may lie lower. The check that follows covers only the members that are marked as within it. On 23 measured adiabatic ionisation energies of transition metals' compounds (small oxides, carbonyls, Cp compounds and three monofluorides), ωB97M-V is off by a mean of 0.22 eV (2.9%), which passes the limit of 5% that was set beforehand, as do its trends."], "members": [{"member": "LaCl3", "ωB97M-V": 10.12, "PBE0-D3(BJ)": 9.94, "r²SCAN-D4": 9.87, "B2GP-PLYP-D3(BJ)": 10.11, "CCSD(T)": 10.2}, {"member": "LaCl2(OEt)", "ωB97M-V": 9.19, "PBE0-D3(BJ)": 9.03, "r²SCAN-D4": 8.92, "B2GP-PLYP-D3(BJ)": 9.31, "CCSD(T)": 9.4}, {"member": "La(OEt)3", "ωB97M-V": 8.07, "PBE0-D3(BJ)": 7.92, "r²SCAN-D4": 7.79, "B2GP-PLYP-D3(BJ)": 8.15}], "agreement": {"margin": 0.05, "all methods": {"on_each_member's_sign": {"agree": 3, "disagree": 0}, "on_each_pair's_order": {"agree": 3, "disagree": 0}}, "PBE0-D3(BJ) against ωB97M-V": {"on_each_member's_sign": {"agree": 3, "disagree": 0}, "on_each_pair's_order": {"agree": 3, "disagree": 0}, "mean_difference": -0.163, "mean_absolute_difference_as_percent_of_the_mean_size": 1.8, "mean_absolute_difference_in_changes_between_members_as_percent_of_their_mean_size": 1.5}, "r²SCAN-D4 against ωB97M-V": {"on_each_member's_sign": {"agree": 3, "disagree": 0}, "on_each_pair's_order": {"agree": 3, "disagree": 0}, "mean_difference": -0.267, "mean_absolute_difference_as_percent_of_the_mean_size": 2.9, "mean_absolute_difference_in_changes_between_members_as_percent_of_their_mean_size": 1.5}, "B2GP-PLYP-D3(BJ) against ωB97M-V": {"on_each_member's_sign": {"agree": 3, "disagree": 0}, "on_each_pair's_order": {"agree": 3, "disagree": 0}, "mean_difference": 0.0633, "mean_absolute_difference_as_percent_of_the_mean_size": 0.8, "mean_absolute_difference_in_changes_between_members_as_percent_of_their_mean_size": 6.3}, "CCSD(T) against ωB97M-V": {"on_each_member's_sign": {"agree": 2, "disagree": 0}, "on_each_pair's_order": {"agree": 1, "disagree": 0}, "mean_difference": 0.145, "mean_absolute_difference_as_percent_of_the_mean_size": 1.5, "mean_absolute_difference_in_changes_between_members_as_percent_of_their_mean_size": 14.0}}}, {"quantity": "the adiabatic electron affinity, in eV", "methods_and_checks": ["Single points in PySCF, in a triple-zeta basis with diffuse functions (quadruple zeta for CCSD(T)), on ωB97X-D3(BJ) structures, with a shared spin–orbit shift and, unless the value is vertical, zero-point energy. A member may never have been made. Each ion has the lowest form that any start reached. Other isomers weren't searched for, and may lie lower. The check that follows covers only the members that are marked as within it. On 36 measured adiabatic electron affinities of transition metals' compounds (mostly oxides and carbonyls, with only two halides), ωB97M-V is off by a mean of 0.20 eV (9.8%), which passes the limit of 12% that was set beforehand, as do its trends."], "members": [{"member": "LaCl3", "ωB97M-V": 1.35, "PBE0-D3(BJ)": 1.46, "r²SCAN-D4": 1.49, "B2GP-PLYP-D3(BJ)": 1.47, "CCSD(T)": 1.49}, {"member": "LaCl2(OEt)", "ωB97M-V": 0.92, "PBE0-D3(BJ)": 1.04, "r²SCAN-D4": 1.06, "B2GP-PLYP-D3(BJ)": 1.03, "CCSD(T)": 1.07}, {"member": "La(OEt)3", "ωB97M-V": 0.35, "PBE0-D3(BJ)": 0.51, "r²SCAN-D4": 0.51, "B2GP-PLYP-D3(BJ)": 0.46}], "agreement": {"margin": 0.05, "all methods": {"on_each_member's_sign": {"agree": 3, "disagree": 0}, "on_each_pair's_order": {"agree": 3, "disagree": 0}}, "PBE0-D3(BJ) against ωB97M-V": {"on_each_member's_sign": {"agree": 3, "disagree": 0}, "on_each_pair's_order": {"agree": 3, "disagree": 0}, "mean_difference": 0.13, "mean_absolute_difference_as_percent_of_the_mean_size": 14.9, "mean_absolute_difference_in_changes_between_members_as_percent_of_their_mean_size": 5.0}, "r²SCAN-D4 against ωB97M-V": {"on_each_member's_sign": {"agree": 3, "disagree": 0}, "on_each_pair's_order": {"agree": 3, "disagree": 0}, "mean_difference": 0.147, "mean_absolute_difference_as_percent_of_the_mean_size": 16.8, "mean_absolute_difference_in_changes_between_members_as_percent_of_their_mean_size": 2.0}, "B2GP-PLYP-D3(BJ) against ωB97M-V": {"on_each_member's_sign": {"agree": 3, "disagree": 0}, "on_each_pair's_order": {"agree": 3, "disagree": 0}, "mean_difference": 0.113, "mean_absolute_difference_as_percent_of_the_mean_size": 13.0, "mean_absolute_difference_in_changes_between_members_as_percent_of_their_mean_size": 1.0}, "CCSD(T) against ωB97M-V": {"on_each_member's_sign": {"agree": 2, "disagree": 0}, "on_each_pair's_order": {"agree": 1, "disagree": 0}, "mean_difference": 0.145, "mean_absolute_difference_as_percent_of_the_mean_size": 12.8, "mean_absolute_difference_in_changes_between_members_as_percent_of_their_mean_size": 2.3}}}, {"quantity": "the peak of the total cross section for ionisation by electrons, in Å²", "methods_and_checks": ["The binary-encounter-Bethe (BEB) model, on PySCF's Hartree–Fock orbitals with its threshold moved to DFT's ionisation energy, or on G₀W₀'s levels from ωB97X-D3(BJ). Both have core potentials beyond Ne. On 1 measured peak cross section of a transition metal's compound, BEB on Hartree–Fock's levels is off by 0.30 Å² (2.0%), but that is too few to judge."], "members": [{"member": "LaCl3", "BEB on Hartree–Fock's levels": 14.4, "BEB on G₀W₀'s levels": 15.9}, {"member": "LaCl2(OEt)", "BEB on Hartree–Fock's levels": 18.0, "BEB on G₀W₀'s levels": 20.4}, {"member": "La(OEt)3", "BEB on Hartree–Fock's levels": 26.5, "BEB on G₀W₀'s levels": 30.3}], "agreement": {"BEB on G₀W₀'s levels against BEB on Hartree–Fock's levels": {"on_each_member's_sign": {"agree": 3, "disagree": 0}, "on_each_pair's_order": {"agree": 3, "disagree": 0}, "mean_difference": 2.57, "mean_absolute_difference_as_percent_of_the_mean_size": 13.1, "mean_absolute_difference_in_changes_between_members_as_percent_of_their_mean_size": 19.0}}}, {"quantity": "the mean static electronic polarisability, in Å³", "methods_and_checks": ["ωB97M-V without its VV10 term, in PySCF, with all electrons in x2c-TZVPPall and diffuse functions. The polarisability is the electronic part alone, from the dipole in small static fields. The check that follows covers only the members that are marked as within it. On 16 measured polarisabilities (of hydrides, halides, three metallocenes and OsO4), ωB97M-V is off by a mean of 0.31 Å³ (3.6%), which passes the limit of 6% that was set beforehand, as do its trends."], "members": [{"member": "LaCl3", "ωB97M-V": 12.9}, {"member": "LaCl2(OEt)", "ωB97M-V": 15.2}, {"member": "La(OEt)3", "ωB97M-V": 20.1}]}]}